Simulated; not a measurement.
{"formula": "TaNb2B6", "space_group": "P6/mmm", "property": "orbital make-up of the electronic states", "method": {"name": "r²SCAN, with Löwdin's projections of the states", "program": "our DFT code", "known_error": "In our tests on 61 crystals, our DFT code and VASP agreed within 0.05 eV on a centre and 1 point on a share nine times in ten, but another choice of orbitals often changes a share by 10 to 60% of itself, and typically moves a centre by 0.1 eV, or by 0.3 for an early metal's d and 0.7 for a metal's p."}, "notes": ["Our DFT code projects the states on free atoms' orbitals, made orthogonal by Löwdin's method, and our own script averages over energy, so counts and shares are approximate.", "A shell's centre is the mean energy of the middle 80% of its filled states, over all its element's atoms, and its marks are the means around their 10% and 90% points. Its count includes its share of the bonds, so a formally empty shell has one too.", "Energies are from the Fermi level, and states are counted down to −17 eV. A shell may have gaps between its marks, so its centre is a mean and needn't be a level. Weight in a distant band can pull a mark far out, and the centre too.", "Densities of states are of both spins, and are converged to about 5%, except beside narrow peaks and in dips. Those at the Fermi level are averaged over about 0.1 eV, so beside a steep edge they take in its tail.", "The rest of the states lies in shells that aren't named, such as most elements' outer s, or in no orbital, as between the atoms. Most metals' empty p shells aren't projected on, so their neighbours' counts and shares take in part of that weight.", "These states are calculated without spin–orbit coupling, which would split Ta 5d."], "values": {"filled_shells": {"Ta 5d": {"electrons_per_atom": 3.9, "centre_eV": -4.88, "lower_mark_eV": -10.5, "upper_mark_eV": -0.9}, "Nb 4d": {"electrons_per_atom": 4.1, "centre_eV": -4.61, "lower_mark_eV": -10.1, "upper_mark_eV": -0.7}, "B 2p": {"electrons_per_atom": 2.5, "centre_eV": -6.42, "lower_mark_eV": -11.0, "upper_mark_eV": -3.4}}, "states_at_the_fermi_level_per_eV_per_atom": 0.35, "mean_states_per_eV_per_atom_in_ranges_from_the_fermi_level": {"−1.5 to 0 eV": 0.21, "−0.3 to 0 eV": 0.29, "0 to 0.3 eV": 0.34, "0 to 1.5 eV": 0.41}, "shares_at_the_fermi_level_percent": {"Nb 4d": 53, "B 2p": 25, "Ta 5d": 19, "the rest": 4}, "states_at_the_fermi_level_per_eV_per_atom_of_its_element": {"Ta 5d": 0.59, "Nb 4d": 0.83, "B 2p": 0.13}}, "structure": {"cell": {"a": 5.366, "c": 3.318}, "sites": [["Ta", "1a", 0, 0, 0], ["Nb", "2c", "1/3", "2/3", 0], ["B", "6k", 0.3325, 0, 0.5]], "relaxed_in": "r²SCAN", "starting_structure": "a calculated one from the Alexandria database"}, "ground_state": {"method": "r²SCAN", "program": "our DFT code", "energy_above_hull_meV_per_atom": 23, "magnetic_order": "none"}, "notes_on_the_results": {"notes": ["Within 1.5 eV of the Fermi level the density of states, per eV and atom and averaged over about 0.1 eV, is highest (0.45) at +1.20 eV. Within 1.5 eV of the Fermi level it is lowest (0.12) at the lower end of that range."]}, "run_times": {"this_property": ["Our DFT code, r²SCAN single point with density of states (9 atoms, 704 k-points, 3,920-point k-mesh for the density of states): 18 s on 4 vCPUs (AMD EPYC)."]}}